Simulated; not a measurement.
{"formula": "LiCeAgSe3", "space_group": "P2_1/m", "property": "spin–orbit splittings at the band edges", "method": {"name": "r²SCAN with spin–orbit coupling", "program": "dft", "known_error": "In our tests on 11 semiconductors with no atom heavier than tellurium, r²SCAN's split-off energies were typically 5% under the measured ones (in Carrier and Wei, arXiv:cond-mat/0403409), while its gaps are usually too narrow, and its spin splittings have had only one test against measurement (Sakano et al., arXiv:1205.3005)."}, "notes": ["The bands, and so the gap, were made self-consistent with spin–orbit coupling, with no atom moved.", "The crystal has an inversion, which with time reversal keeps every level twofold, so no band's spins are split.", "Coordinates of k are in the reciprocal axes of the conventional cell.", "The remaining notes are on the crystal's structure and ground state.", "r²SCAN leaves the 4f electron of trivalent Ce at the Fermi level, which can make an insulator a metal. A partly filled 4f shell has several states in r²SCAN, and a calculation can end in one that is up to 0.1 eV per atom above the lowest.", "r²SCAN puts Cu's and Ag's filled d levels too high, so such a compound's gap is typically 0.6 to 1.1 eV too narrow, and can close."], "caution": "Some of these results are doubtful; see the notes after them.", "values": {"r²SCAN_gap_without_the_coupling_eV": 0.24, "r²SCAN_gap_with_the_coupling_eV": 0.16, "valence_top_at": "Γ", "conduction_bottom_at": "near k = (0, 0.33, 0)", "valence_spin_splitting_meV": 0, "valence_spin_splitting_coefficient_α_eV_Å": 0, "conduction_spin_splitting_meV": 0, "conduction_spin_splitting_coefficient_α_eV_Å": 0}, "structure": {"cell": {"a": 7.497, "b": 3.981, "c": 9.338, "beta": 108.86}, "sites": [["Li", "2e", 0.1782, 0.25, 0.1275], ["Ag", "2e", 0.6213, 0.25, 0.5977], ["Ce", "2e", 0.7358, 0.25, 0.2501], ["Se", "2e", 0.0526, 0.25, 0.8393], ["Se", "2e", 0.2025, 0.25, 0.4992], ["Se", "2e", 0.5654, 0.25, 0.8646]], "relaxed_in": "r²SCAN", "starting_structure": "a calculated one from the Alexandria database"}, "ground_state": {"method": "r²SCAN", "program": "dft", "energy_above_hull_meV_per_atom": 57, "magnetic_order": "none"}, "notes_on_the_results": {"notes": ["In so narrow a gap the coupling may have inverted the bands, which this calculation doesn't check.", "Without the coupling, neither edge is a threefold level that lies clear of the other bands, so no split-off energy is given.", "The remaining notes are on the crystal's structure and ground state.", "Its Ce comes out tetravalent, with no moment, which is doubtful in a compound without N, O, F or Cl: in our tests Ce was trivalent in all 30 such compounds that had a gap and a measured structure, though most of their formulas ask for that. So the real crystal, if it exists, may have moments on Ce, and then a narrower gap or none, whatever the method's usual error."]}, "run_times": {"this_property": ["r²SCAN+SOC single point with band energies (12 atoms, 60 k-points, with a search for the band edges over many further k-points): 36 s on 16 vCPUs (Intel Xeon)."]}}